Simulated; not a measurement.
{"formula": "KEuGe2O6", "space_group": "C2/c", "property": "band gap", "method": {"name": "HSE06, without phonons or spin–orbit coupling", "program": "dft", "known_error": "We have no test on trivalent europium, whose empty 4f level may set the gap, and in our tests on three chalcogenides of divalent europium, whose gaps start from 4f levels, HSE06 was 1 to 1.5 eV narrower than the measured gap."}, "notes": ["HSE06 with spin–orbit coupling isn't set up here for magnets.", "Spin–orbit coupling, which is left out, splits a partly filled f shell, and may change this gap markedly.", "Coordinates of k are in the reciprocal axes of the conventional cell.", "The remaining notes are on the crystal's structure and ground state.", "r²SCAN puts Eu's filled 4f levels too high, which narrows the gap of a compound of divalent Eu or closes it, and its volume can be 5% too small. It also binds trivalent Eu too weakly, by about 0.6 eV for each Eu atom beyond its usual error, in our test against measurement.", "r²SCAN can choose the wrong magnetic order, or give one to a crystal that really has none."], "caution": "The crystal's structure or ground state is in some doubt; see the notes after the results.", "values": {"band_gap_eV": 3.29, "gap_type": "direct", "valence_top_at": "zone-boundary point k = (0, 1, 0)", "conduction_bottom_at": "zone-boundary point k = (0, 1, 0)", "least_direct_gap_eV": 3.29, "band_gap_with_spin_orbit_eV": null}, "structure": {"cell": {"a": 8.672, "b": 10.925, "c": 19.268, "beta": 102.25}, "sites": [["K", "4e", 0, 0.1052, 0.25], ["K", "8f", 0.1828, 0.3951, 0.5743], ["Eu", "4e", 0, 0.6423, 0.25], ["Eu", "8f", 0.1797, 0.2082, 0.0822], ["Ge", "8f", 0.0269, 0.0887, 0.5931], ["Ge", "8f", 0.1136, 0.4194, 0.3928], ["Ge", "8f", 0.2343, 0.3669, 0.2592], ["O", "8f", -0.0031, 0.0664, 0.3976], ["O", "8f", 0.0228, 0.3745, 0.06], ["O", "8f", 0.0742, 0.1546, 0.6808], ["O", "8f", 0.104, 0.326, 0.3162], ["O", "8f", 0.1088, 0.4254, 0.8717], ["O", "8f", 0.1313, 0.1671, 0.9573], ["O", "8f", 0.1948, 0.1176, 0.5553], ["O", "8f", 0.1936, 0.4894, 0.7243], ["O", "8f", 0.2467, 0.2511, 0.7979]], "relaxed_in": "r²SCAN", "starting_structure": "a measured one from the Crystallography Open Database"}, "ground_state": {"method": "r²SCAN", "program": "dft", "energy_above_hull_meV_per_atom": 0, "band_gap_eV": 0.44, "magnetic_order": "ferromagnetic", "kind_of_order_is_decided_in_this_method": false}, "notes_on_the_results": {"notes": ["Both edges belong to the majority spin.", "The remaining notes are on the crystal's structure and ground state.", "Its Eu has a moment of about 6 μB, which marks it as trivalent, or nearly so. The real trivalent ion has no moment in its ground state, since its orbital moment, which is left out here, cancels its spin. r²SCAN also puts its one empty majority-spin 4f level at or just above the Fermi level, which closes any real gap or makes it far too narrow.", "The magnetic order is undecided, since the lowest states are too close to rank with confidence.", "The gap depends on the order: in r²SCAN and on the same k-points, another state, with opposed spins and no net moment, has a gap that is 0.08 eV wider."]}, "run_times": {"this_property": ["HSE06 single point with band energies (60 atoms, 9 k-points, bands at 3 k-points, spin-polarised): 3.8 min on 32 vCPUs (Intel Xeon)."]}}